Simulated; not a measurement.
{"formula": "CeYb3S6", "space_group": "P2_1/m", "property": "magnetic ground state among collinear orders", "method": {"name": "r²SCAN+rVV10", "program": "dft", "known_error": "On compounds of Ce, Yb and the actinides in our tests, it told rightly whether a magnet has a net moment or is an antiferromagnet in 29 of 41, and gave moments to 30 of 43 that have no magnetic order. Its competing phases and elements may have used any of our builds. Put on one zero, their energies agreed within 0.13 meV per atom in nine of ten, but about one magnetic run in fifty ended in another state."}, "notes": ["The moments are spins alone, and a site's is that within a sphere whose radius is about 0.4 of its atom's shortest bond.", "A label such as Yb1 counts that element's sites, in the structure's order.", "The values with spin–orbit coupling rest on a further run, with no atom moved and the spins started along c. All the others leave it out.", "r²SCAN leaves the 4f electron of trivalent Ce at the Fermi level, which can make an insulator a metal. A partly filled 4f shell has several states in r²SCAN, and a calculation can end in one that is up to 0.1 eV per atom above the lowest. r²SCAN binds trivalent Yb too weakly, by about 0.6 eV for each Yb atom beyond its usual error, and divalent YbCl₂ by 0.4, in our tests against measurement. It also puts Yb's filled 4f levels too high, which narrows the gap of a compound of divalent Yb or closes it.", "r²SCAN+rVV10 can give a metal moments that are too large, or that the real one lacks, and can choose the wrong order.", "The moment on Ce is the spin alone, without the orbital moment, which opposes the spin and is usually larger."], "caution": "Some of these results are doubtful; see the notes after them.", "structure": {"cell": {"a": 11.171, "b": 3.939, "c": 10.859, "beta": 108.98}, "sites": [["Ce", "2e", 0.1972, 0.25, 0.051], ["Yb", "2e", 0, 0.25, 0.6773], ["Yb", "2e", 0.3355, 0.25, 0.443], ["Yb", "2e", 0.5866, 0.25, 0.1622], ["S", "2e", 0.1134, 0.25, 0.4795], ["S", "2e", 0.2495, 0.25, 0.8107], ["S", "2e", 0.5571, 0.25, 0.3932], ["S", "2e", 0.5975, 0.25, 0.9185], ["S", "2e", 0.7756, 0.25, 0.7416], ["S", "2e", 0.9605, 0.25, 0.111]], "relaxed_in": "r²SCAN+rVV10", "starting_structure": "a calculated one from the Materials Project"}, "values": {"magnetic_order": "ferrimagnetic", "kind_of_order_is_decided_in_this_method": false, "net_moment_μB_per_formula_unit": 1.99, "magnetisation_T": 0.1, "site_moments_μB": {"Ce": -0.4, "Yb1": 0.69, "Yb2": 0.68, "Yb3": 0.66, "S1": 0.07, "S2": 0.04, "S3": 0.04, "S4": 0.06, "S5": 0.04, "S6": 0.05}, "spin_polarisation_at_fermi_level_percent": -98, "with_spin_orbit": {"sizes_of_spin_moments_μB": {"Ce": 0.43, "Yb": 0.59}, "net_spin_moment_μB_per_formula_unit": 1.67}, "without_it_on_the_same_k_points": {"sizes_of_spin_moments_μB": {"Ce": 0.44, "Yb": 0.68}, "net_spin_moment_μB_per_formula_unit": 1.98}, "list_of_orders": [{"order": "spins opposed in none of the Yb3–Yb3 pairs at 3.65 Å, all of the Ce–Yb3 pairs at 3.91 Å, half of the Yb1–Yb1 pairs at 4.08 Å, all of the Yb1–Yb2 pairs at 4.29 Å, all of the Ce–Yb3 pairs at 5.65 Å, all of the Ce–Yb1 pairs at 5.79 Å and all of the Ce–Yb2 pairs at 6.02 Å (1.0 μB on Ce and 0.4 μB on Yb)", "energy_meV_per_magnetic_atom": -28}, {"order": "parallel spins (1.0 μB on Ce and 0.4 μB on Yb)", "energy_meV_per_magnetic_atom": -27}, {"order": "spins opposed in none of the Yb3–Yb3 pairs at 3.65 Å, half of the Ce–Yb3 pairs at 3.91 Å, none of the Yb1–Yb1 pairs at 4.08 Å, half of the Yb1–Yb2 pairs at 4.29 Å, half of the Ce–Yb3 pairs at 5.65 Å, half of the Ce–Yb1 pairs at 5.79 Å and all of the Ce–Yb2 pairs at 6.02 Å (1.0 μB on Ce and 0.4 μB on Yb)", "energy_meV_per_magnetic_atom": -27}, {"order": "spins opposed in all of the Yb3–Yb3 pairs at 3.65 Å, all of the Ce–Yb3 pairs at 3.91 Å, none of the Yb1–Yb1 pairs at 4.08 Å, all of the Yb1–Yb2 pairs at 4.29 Å, all of the Ce–Yb3 pairs at 5.65 Å, all of the Ce–Yb1 pairs at 5.79 Å and all of the Ce–Yb2 pairs at 6.02 Å (1.0 μB on Ce and 0.4 μB on Yb)", "energy_meV_per_magnetic_atom": -27}, {"order": "the ground state's order (spins opposed in none of the Yb3–Yb3 pairs at 3.65 Å, all of the Ce–Yb3 pairs at 3.91 Å, none of the Yb1–Yb1 pairs at 4.08 Å, none of the Yb1–Yb2 pairs at 4.29 Å, all of the Ce–Yb3 pairs at 5.65 Å, all of the Ce–Yb1 pairs at 5.79 Å and all of the Ce–Yb2 pairs at 6.02 Å)", "energy_meV_per_magnetic_atom": -3.0}, {"order": "parallel spins (1.0 μB on Ce and 0.3 μB on Yb)", "energy_meV_per_magnetic_atom": 0}]}, "ground_state": {"method": "r²SCAN+rVV10", "program": "dft", "energy_above_hull_meV_per_atom": 24}, "notes_on_the_results": {"notes": ["By their coarse meshes of k-points, the list's energies can be several meV off.", "The polarisation is averaged over about 0.1 eV, and is negative since it favours the minority spin.", "The crystal's relaxation moved far from the starting structure.", "The magnetic order is undecided, since the runs disagree on how the lowest states rank. One of them has a net moment of 0.9 μB per formula unit, and the values are for another. Spins are opposed in all of the Ce–Yb1 pairs at 3.94 Å and in none of the Ce–Ce pairs at 3.94 Å. The pairs that S bridges at over 140° are Yb–S–Yb at 5.17 Å (142°), all parallel; and Ce–S–Yb at 5.57 to 5.70 Å (148 to 167°), all opposed.", "This is the lowest state found from 43 collinear starts. The list's distances and energies, per Ce or Yb atom, are from rougher runs with fewer k-points, on the structure to which parallel spins first relaxed. With the two compared states relaxed and with the full k-points, the lowest of them no longer lies lower. The list leaves out further states, from −27 up.", "It isn't a half-metal: the minority spin has a gap of 0.09 eV, but the Fermi level lies 0.06 eV above it.", "With an open 4f shell on Yb, the crystal may really have a gap: in our tests r²SCAN left none in NaYbS₂, to which HSE06 gave 2.2 eV."]}}